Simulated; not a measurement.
{"formula": "Tl2TeF", "space_group": "C2/m", "property": "spin–orbit splittings at the band edges", "method": {"name": "r²SCAN with spin–orbit coupling", "program": "dft", "known_error": "In our tests on 11 semiconductors with no atom heavier than tellurium, r²SCAN's split-off energies were typically 5% under the measured ones (in Carrier and Wei, arXiv:cond-mat/0403409), while its gaps are usually too narrow, and its spin splittings have had only one test against measurement (Sakano et al., arXiv:1205.3005)."}, "notes": ["The bands, and so the gap, were made self-consistent with spin–orbit coupling, with no atom moved.", "The crystal has an inversion, which with time reversal keeps every level twofold, so no band's spins are split.", "Coordinates of k are in the reciprocal axes of the conventional cell.", "The remaining notes are on the crystal's structure and ground state.", "Without spin–orbit coupling, a narrow gap in r²SCAN+rVV10 of a compound of Sb, Te, Hg or Tl can be too wide as well as too narrow.", "With spin–orbit coupling a gap in r²SCAN+rVV10 is usually too narrow, so it needn't be nearer the real one than the gap without."], "values": {"r²SCAN_gap_without_the_coupling_eV": 1.2, "r²SCAN_gap_with_the_coupling_eV": 1.05, "valence_top_at": "zone-boundary point k = (1, 0, −0.5)", "conduction_bottom_at": "near k = (0.21, 0, −0.24)", "valence_spin_splitting_meV": 0, "valence_spin_splitting_coefficient_α_eV_Å": 0, "conduction_spin_splitting_meV": 0, "conduction_spin_splitting_coefficient_α_eV_Å": 0}, "structure": {"cell": {"a": 16.373, "b": 4.95, "c": 5.705, "beta": 91.12}, "sites": [["Tl", "4i", 0.078, 0, 0.2137], ["Tl", "4i", 0.2283, 0, 0.7612], ["Te", "4i", 0.4208, 0, 0.4038], ["F", "4i", 0.2296, 0, 0.3319]], "relaxed_in": "r²SCAN+rVV10", "starting_structure": "a calculated one from the Alexandria database"}, "ground_state": {"method": "r²SCAN+rVV10", "program": "dft", "energy_above_hull_meV_per_atom": 59, "magnetic_order": "none"}, "notes_on_the_results": {"notes": ["Without the coupling, neither edge is a threefold level that lies clear of the other bands, so no split-off energy is given.", "The remaining notes are on the crystal's structure and ground state.", "The crystal's relaxation began in space group P-1 with 8 atoms in the primitive cell, and ended within 0.03 Å of the higher symmetry of space group C2/m."]}, "run_times": {"this_property": ["r²SCAN single point (8 atoms, 36 k-points): 10 s on 4 vCPUs (Intel Xeon).", "r²SCAN single point (8 atoms, 192 k-points): 10 s on 16 vCPUs (Intel Xeon).", "r²SCAN single point with band energies (8 atoms, 36 k-points, bands at 145 k-points): 18 s on 16 vCPUs (Intel Xeon).", "r²SCAN single point with band energies, 3 runs (8 atoms, 36 k-points): from 12 s (bands at 15 k-points) to 29 s (bands at 95 k-points) on 4 vCPUs (Intel Xeon), summing to 58 s.", "r²SCAN+SOC single point with band energies (8 atoms, 36 k-points, with a search for the band edges over many further k-points): 8 s on 16 vCPUs (Intel Xeon).", "Together these used 14 vCPU-minutes."]}}